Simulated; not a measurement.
{"formula": "KGdTeSe", "space_group": "R3m", "property": "Bader charges", "method": {"name": "r²SCAN+rVV10, with Bader's analysis of the density", "program": "our DFT code", "known_error": "In our tests on over 100 crystals, our DFT code's and VASP's mean charges of an element differed by 0.01 e in the median, and by about 0.3 e at most, in perchlorates, where our DFT code's match a calculation with all the electrons."}, "notes": ["A Bader charge is not an oxidation state: in a salt it's usually smaller, and in an alloy it also counts how the atoms share the space.", "Our own script averages the atoms' charges, and gives any maximum of the density on a bond between two like atoms of a non-metal or metalloid to those atoms.", "The values leave out spin–orbit coupling.", "The remaining notes are on the crystal's structure and ground state.", "The gap in r²SCAN+rVV10 is typically 20 to 30% too narrow, by our tests.", "With spin–orbit coupling a gap in r²SCAN+rVV10 is usually too narrow, so it needn't be nearer the real one than the gap without.", "r²SCAN+rVV10 can choose the wrong magnetic order, or give one to a crystal that really has none."], "values": {"mean_charges_e": {"K": 0.79, "Gd": 1.82, "Te": -1.26, "Se": -1.35}, "mean_basin_volumes_Å3": {"K": 21.8, "Gd": 18.4, "Te": 47.9, "Se": 40.6}}, "structure": {"cell": {"a": 4.352, "c": 23.537}, "sites": [["K", "3a", 0, 0, 0], ["Gd", "3a", 0, 0, 0.4893], ["Te", "3a", 0, 0, 0.233], ["Se", "3a", 0, 0, 0.7588]], "relaxed_in": "r²SCAN+rVV10", "starting_structure": "a calculated one from the Open Quantum Materials Database"}, "ground_state": {"method": "r²SCAN+rVV10", "program": "our DFT code", "energy_above_hull_meV_per_atom": 13, "magnetic_order": "antiferromagnetic"}, "run_times": {"this_property": ["Our DFT code, r²SCAN+rVV10 single point with Bader charges (8 atoms, 196 k-points, spin-polarised): 68 s on 16 vCPUs (Intel Xeon)."]}}